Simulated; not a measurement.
{"formula": "AgIrS2", "space_group": "R-3m", "property": "Bader charges", "method": {"name": "r²SCAN, with Bader's analysis of the density", "program": "our DFT code", "known_error": "In our tests on over 100 crystals, our DFT code's and VASP's mean charges of an element differed by 0.01 e in the median, and by about 0.3 e at most, in perchlorates, where our DFT code's match a calculation with all the electrons."}, "notes": ["A Bader charge is not an oxidation state: in a salt it's usually smaller, and in an alloy it also counts how the atoms share the space.", "Our own script averages the atoms' charges, and gives any maximum of the density on a bond between two like atoms of a non-metal or metalloid to those atoms.", "The values leave out spin–orbit coupling.", "The remaining notes are on the crystal's structure and ground state.", "r²SCAN puts Cu's and Ag's filled d levels too high, so such a compound's gap is typically 0.6 to 1.1 eV too narrow, and can close."], "structure": {"cell": {"a": 3.571, "c": 21.307}, "sites": [["Ag", "3a", 0, 0, 0], ["Ir", "3b", 0, 0, 0.5], ["S", "6c", 0, 0, 0.1117]], "relaxed_in": "r²SCAN", "starting_structure": "a calculated one from the Alexandria database"}, "values": {"mean_charges_e": {"Ag": 0.3, "Ir": 0.62, "S": -0.46}, "mean_basin_volumes_Å3": {"Ag": 25.3, "Ir": 15.7, "S": 18.7}}, "ground_state": {"method": "r²SCAN", "program": "our DFT code", "energy_above_hull_meV_per_atom": 0, "magnetic_order": "none"}, "run_times": {"this_property": ["Our DFT code, r²SCAN single point with Bader charges (4 atoms, 578 k-points): 8 s on 4 vCPUs (AMD EPYC)."]}}